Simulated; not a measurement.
{"formula": "K2CuMnS4", "space_group": "Fddd", "property": "band gap", "method": {"name": "HSE06, without phonons or spin–orbit coupling", "program": "dft", "known_error": "In our tests on 44 magnetic insulators of 3d metals, HSE06 missed the measured gap, mostly an edge of absorption, by 0.7 eV on average, and was usually too wide."}, "notes": ["The least direct gap is taken within one spin.", "HSE06's band edges were sought on its k-mesh, at points where the ground state's bands lie at or near their edges, and where its own levels pointed to a narrower gap. So a place that symmetry doesn't fix is usually taken from those bands, and is only rough.", "HSE06 can hold up moments and open a false gap in a compound that is really a metal, as many with one d electron or a mixed valence are.", "Coordinates of k are in the reciprocal axes of the conventional cell.", "The remaining notes are on the crystal's structure and ground state.", "r²SCAN can choose the wrong magnetic order, or give one to a crystal that really has none."], "values": {"band_gap_eV": 0.89, "gap_type": "indirect", "valence_top_at": "near k = (0.5, 0.05, 0.02)", "conduction_bottom_at": "near k = (0.1, 1, 1)", "least_direct_gap_eV": 1.1, "least_direct_gap_at": "zone-boundary point k = (0.5, 0.5, 0.5)"}, "structure": {"origin_choice": 2, "cell": {"a": 5.493, "b": 12.764, "c": 22.145}, "sites": [["K", "16g", 0.125, 0.125, 0.4441], ["Cu", "8a", 0.125, 0.125, 0.125], ["Mn", "8b", 0.125, 0.125, 0.625], ["S", "32h", 0.1035, 0.2791, 0.9298]], "relaxed_in": "r²SCAN", "starting_structure": "a calculated one from the Open Quantum Materials Database"}, "ground_state": {"method": "r²SCAN", "program": "dft", "energy_above_hull_meV_per_atom": 17, "band_gap_eV": 0.43, "magnetic_order": "ferromagnetic"}, "notes_on_the_results": {"notes": ["Both edges belong to the majority spin."]}, "run_times": {"this_property": ["HSE06 single point with band energies, 2 runs (16 atoms, 24 k-points, bands at 5 k-points, spin-polarised): 49 to 59 s each on 16 vCPUs.", "PBEsol+U single point, 4 runs (16 atoms, 12 k-points, spin-polarised): 15 to 40 s each on 4 vCPUs (Intel Xeon), summing to 2.2 min.", "PBEsol+U search for the lowest filling of the orbitals (16 atoms, 12 k-points, spin-polarised, light settings): 78 s on 4 vCPUs (Intel Xeon).", "Together these used 43 vCPU-minutes."]}}